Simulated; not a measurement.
{"formula": "SrP2O6", "space_group": "P2_1", "property": "effective masses", "method": {"name": "r²SCAN without spin–orbit coupling or phonons, as the bare bands' conductivity masses, averaged over each edge's carriers at 300 K", "program": "The DFT code and BoltzTraP2 26.3.1", "known_error": "We have no test on bands as narrow as its holes', whose masses depend strongly on the functional, and whose real carriers often hop as small polarons, while in our tests the electrons' masses of 12 semiconductors were 8% off HSE06's."}, "notes": ["A carrier's mass is the harmonic mean over directions.", "The distance to the next band is the least at one k-point, among the states within 0.1 eV of the edge.", "A density-of-states mass gives the effective density of states at 300 K, and can lie under the conductivity mass where a band isn't parabolic.", "Values are capped at 50 mₑ. A heavier mass is only rough, and the interpolation's noise can make it far too light.", "Coordinates of k are in the reciprocal axes of the conventional cell.", "The remaining notes are on the crystal's structure and ground state.", "A real form can lie above another if it is made at high pressure or temperature. DFT can also misrank two forms, as r²SCAN puts rutile above anatase, and hcp Co above bcc.", "The gap in r²SCAN is typically 20 to 30% too narrow, by our tests."], "values": {"electron_mass_mₑ": 0.52, "electron_masses_by_direction_mₑ": {"along b": 0.48, "at 15° from a": 0.53, "at 15° from the normal to the ab plane": 0.54}, "electron_density_of_states_mass_mₑ": 0.51, "effective_density_of_conduction_states_at_300_K_per_cm3": 9.3e+18, "conduction_bottom_at": "Γ", "distance_to_the_next_conduction_band_eV": 0.33, "hole_mass_mₑ": "over 50", "hole_masses_by_direction_mₑ": {"at 7° from the normal to the bc plane": 41, "at 7° from c": 46, "along b": "over 50"}, "hole_density_of_states_mass_mₑ": 16, "effective_density_of_valence_states_at_300_K_per_cm3": 1.6e+21, "valence_top_at": "zone-boundary point k = (0, 0, 0.5)", "distance_to_the_next_valence_band_eV": 0.0}, "structure": {"cell": {"a": 7.392, "b": 18.676, "c": 7.394, "beta": 90.05}, "sites": [["Sr", "2a", 0.0071, 0, 0.0074], ["Sr", "2a", 0.0082, 0.374, 0.493], ["Sr", "2a", 0.494, 0.7487, 0.5083], ["Sr", "2a", 0.4945, 0.6237, 0.0084], ["P", "2a", 0.0093, 0.1721, 0.9459], ["P", "2a", 0.0093, 0.2028, 0.5472], ["P", "2a", 0.0551, 0.0477, 0.4891], ["P", "2a", 0.052, 0.3266, 0.0129], ["P", "2a", 0.4544, 0.0776, 0.4863], ["P", "2a", 0.4534, 0.2967, 0.0118], ["P", "2a", 0.4904, 0.422, 0.5482], ["P", "2a", 0.4877, 0.4519, 0.949], ["O", "2a", 0.032, 0.8726, 0.8451], ["O", "2a", 0.032, 0.5009, 0.6498], ["O", "2a", 0.0415, 0.7495, 0.9772], ["O", "2a", 0.041, 0.6243, 0.5216], ["O", "2a", 0.0503, 0.3565, 0.8265], ["O", "2a", 0.0597, 0.0192, 0.6767], ["O", "2a", 0.0808, 0.1893, 0.7476], ["O", "2a", 0.16, 0.7462, 0.4537], ["O", "2a", 0.1657, 0.139, 0.0418], ["O", "2a", 0.1596, 0.6284, 0.0572], ["O", "2a", 0.165, 0.2348, 0.4484], ["O", "2a", 0.2531, 0.0648, 0.4165], ["O", "2a", 0.2523, 0.3103, 0.08], ["O", "2a", 0.3214, 0.8941, 0.4523], ["O", "2a", 0.3283, 0.4828, 0.0437], ["O", "2a", 0.3454, 0.9967, 0.0486], ["O", "2a", 0.3513, 0.3757, 0.4603], ["O", "2a", 0.42, 0.4363, 0.7484], ["O", "2a", 0.4467, 0.6076, 0.6715], ["O", "2a", 0.4571, 0.1224, 0.6535], ["O", "2a", 0.4578, 0.8745, 0.9767], ["O", "2a", 0.46, 0.7508, 0.8475], ["O", "2a", 0.4569, 0.2678, 0.8244], ["O", "2a", 0.4778, 0.4996, 0.4579]], "relaxed_in": "r²SCAN", "starting_structure": "a calculated one from the Materials Project"}, "ground_state": {"method": "r²SCAN", "program": "dft", "energy_above_hull_meV_per_atom": 13, "magnetic_order": "none"}, "notes_on_the_results": {"notes": ["Holes, whose edge lies at the zone-boundary point k = (0, 0, 0.5): 40.9 mₑ at 7° from the normal to the bc plane, 46.4 at 7° from c and 78 along b, with a harmonic mean of 51. Their density-of-states mass, with all bands and valleys, is 16.2 mₑ. At the edge's own wavevector, the next band lies 0.02 eV lower. Among the states within 0.1 eV of the edge, that vertical distance falls to zero.", "The remaining notes are on the crystal's structure and ground state.", "The crystal lies 13 meV per atom above another structure of this formula, a measured one (COD 8104077) in space group P2_1/c."]}, "run_times": {"this_property": ["r²SCAN single point with band energies, 6 runs (72 atoms, 12 k-points): from 49 s (bands at 24 k-points) to 8.2 min (bands at 320 k-points) on 16 vCPUs (AMD EPYC), summing to 28 min.", "BoltzTraP2, band interpolation and Boltzmann transport (72 atoms, 26 bands, 422 irreducible k-points): 17 s on 4 vCPUs (AMD EPYC).", "Together these used 7.6 vCPU-hours."]}}